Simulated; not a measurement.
{"formula": "BeS", "space_group": "P4_2/mnm", "property": "lattice thermal conductivity", "of": {"temperature_K": 300}, "method": {"name": "the phonons' Boltzmann equation with three-phonon, four-phonon and isotope scattering, and wave-like tunnelling between branches, on forces from r²SCAN", "program": "The DFT code, phono3py 4.13 and FourPhonon 1.3, with our own scripts for the force constants", "known_error": "In our test of r²SCAN near 300 K on 44 crystals that are bonded in three dimensions, it lay typically 13% above single crystals' measured values and 50% above polycrystals', and one in ten was off by a factor of 2."}, "notes": ["The conductivity is a mean over directions, for the perfect lattice as it is at 0 K, whether or not that survives to this temperature.", "The force constants were fitted to the forces in 90 randomly displaced supercells, with Born charges found by perturbation theory with r²SCAN.", "The strongest bonds set the cubic forces' share, which says little of a loosely held atom.", "The carriers' medians are weighted by the heat that each mode carries, and that of the free path needn't be the product of the other two. These medians follow whichever modes still carry the heat, so more scattering can raise them.", "Branches are counted from the lowest at each wavevector.", "The phonons' mesh has 1,377 wavevectors, and a listed mode's share of the heat is that of all its equivalent wavevectors together. The modes nearest Γ also stand for the longer waves that the mesh misses, so their shares, and those of the lowest frequencies, depend on the mesh.", "The grains' walls are taken to scatter every phonon. The values by axis within one grain include tunnelling.", "Wavevectors q are in the reciprocal axes of the conventional cell.", "The remaining notes are on the crystal's structure and ground state.", "The gap in r²SCAN is typically 20 to 30% too narrow, by our tests."], "values": {"conductivity_W_per_m_K": 67, "conductivity_by_axis_W_per_m_K": {"a": 54, "b": 54, "c": 94}, "isotopically_pure_conductivity_W_per_m_K": 70, "conductivity_in_100_nm_grains_W_per_m_K": 31, "conductivity_by_axis_within_one_100_nm_grain_W_per_m_K": {"a": 25, "b": 25, "c": 42}, "frequency_below_which_heat_is_carried_in_100_nm_grains_cm-1": {"50%": 173, "90%": 276}, "percent_of_heat_by_the_lowest_three_branches_in_100_nm_grains": 44, "lattice_thermal_diffusivity_mm2_per_s": 33, "isochoric_heat_capacity_MJ_per_m3_K": 2.02, "heat_carriers": {"median_free_path_nm": 99, "median_speed_km_per_s": 4.3, "median_lifetime_ps": 23, "percent_of_heat_capacity_that_carries_half_the_heat": 3.6}, "frequency_below_which_heat_is_carried_cm-1": {"50%": 134, "90%": 251}, "percent_of_heat_by_frequency_cm-1": {"0 to 50": 15, "50 to 100": 21, "100 to 150": 22, "150 to 200": 19, "200 to 250": 12, "250 to 300": 7, "over 300": 3}, "percent_of_heat_by_branch": {"1": 21, "2": 26, "3": 14, "4": 14, "5": 6, "6": 5, "7 to 24": 14}, "modes_that_carry_the_most_heat": [{"branch": 2, "at": "q = (1/9, 0, 0)", "equivalent_wavevectors": 4, "frequency_cm-1": 31, "speed_km_per_s": 4.9, "lifetime_ps": 380, "percent_of_heat": 2.6}, {"branch": 2, "at": "q = (1/9, 0, 1/17)", "equivalent_wavevectors": 8, "frequency_cm-1": 43, "speed_km_per_s": 5.1, "lifetime_ps": 180, "percent_of_heat": 2.2}, {"branch": 3, "at": "q = (0, 0, 1/17)", "equivalent_wavevectors": 2, "frequency_cm-1": 53, "speed_km_per_s": 9.2, "lifetime_ps": 210, "percent_of_heat": 2.1}, {"branch": 3, "at": "q = (1/9, 0, 0)", "equivalent_wavevectors": 4, "frequency_cm-1": 48, "speed_km_per_s": 7.5, "lifetime_ps": 130, "percent_of_heat": 2.1}, {"branch": 2, "at": "q = (1/9, 1/9, 1/17)", "equivalent_wavevectors": 8, "frequency_cm-1": 53, "speed_km_per_s": 5.0, "lifetime_ps": 180, "percent_of_heat": 1.9}, {"branch": 1, "at": "q = (1/9, 0, 1/17)", "equivalent_wavevectors": 8, "frequency_cm-1": 39, "speed_km_per_s": 4.6, "lifetime_ps": 180, "percent_of_heat": 1.8}, {"branch": 1, "at": "q = (1/9, 0, 0)", "equivalent_wavevectors": 4, "frequency_cm-1": 26, "speed_km_per_s": 4.2, "lifetime_ps": 330, "percent_of_heat": 1.7}, {"branch": 3, "at": "q = (1/9, 0, 1/17)", "equivalent_wavevectors": 8, "frequency_cm-1": 70, "speed_km_per_s": 7.9, "lifetime_ps": 47, "percent_of_heat": 1.4}], "heat_capacity_weighted_anharmonic_linewidth_percent_of_frequency": 0.45, "cubic_forces_at_classical_thermal_displacements_percent_of_harmonic": 17, "four_phonon_percent_of_heat_carrying_phonons_scattering": 5, "tunnelling_percent_of_conductivity": 0}, "structure": {"cell": {"a": 5.907, "c": 3.46}, "sites": [["Be", "4f", 0.1689, 0.1689, 0], ["S", "4g", 0.1913, 0.8087, 0]], "relaxed_in": "r²SCAN", "starting_structure": "a calculated one from the Alexandria database"}, "ground_state": {"method": "r²SCAN", "program": "dft", "energy_above_hull_meV_per_atom": 59, "magnetic_order": "none"}, "notes_on_the_results": {"notes": ["The conductivity would be 6% higher without four-phonon scattering, and 6% lower in the relaxation-time approximation.", "Our own correction for the longest sound waves, which phono3py's mesh samples poorly, gives 8% of the conductivity.", "By the fitted force constants, the lowest optical mode at Γ is 75 cm⁻¹, moving the atoms mostly perpendicular to c, with 85% of its kinetic energy on S and 15% on Be; and the lowest mode of the waves that double the cell, at X, is 111 cm⁻¹, moving the atoms mostly perpendicular to c, with 81% of its kinetic energy on S and 19% on Be. A mode can be low because its atoms are heavy, so these shares needn't show which atom is held most loosely.", "A separate calculation of its harmonic spectrum, by frozen waves, found no imaginary mode at its own wavevectors.", "The remaining notes are on the crystal's structure and ground state.", "The crystal lies 59 meV per atom above another structure of this formula, a measured one (COD 9008836) in space group F-43m."]}, "run_times": {"this_property": ["Drawing of randomly displaced supercells: 1 s on 4 vCPUs (Intel Xeon).", "r²SCAN single point, 62 runs: from 6 s (32 atoms, 2×2×2 k-mesh) to 19 s (32 atoms, 18 k-points) on 4 vCPUs, summing to 11 min.", "r²SCAN single point, 32 runs: from 3 s (40 atoms, 12 k-points) to 14 s (40 atoms, 18 k-points) on 16 vCPUs, summing to 3.2 min.", "r²SCAN DFPT permittivity and Born charges with their ground state (8 atoms, 72 k-points, further k-points of its own for the field's response): 20 s on 4 vCPUs (Intel Xeon).", "phono3py and FourPhonon, phonon Boltzmann transport with three-phonon scattering and randomly sampled four-phonon processes, after a fit of force constants to given forces (8 atoms, 1,377 three-phonon q-points): 4.0 min on 16 vCPUs (Intel Xeon).", "Together these used 2.7 vCPU-hours."]}}